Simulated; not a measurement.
{"formula": "Cu2CdSnTe4", "space_group": "I-42m", "property": "point defect", "of": {"defect": "N on Te's site"}, "method": {"name": "r²SCAN+rVV10 supercell at one k-point, searched from several starting structures in PBEsol, corrected for its size, and set against HSE06's band edges", "program": "VASP 6.6.1, with our DFT code for the band edges and the permittivity, and pydefect 0.10.1 for the correction", "known_error": "Twenty-four acceptors' levels were 0.26 eV from measured ones on average, and mostly too deep; formation energies were 0.5 eV off for Schottky and Frenkel pairs, nearly all in halides, and a like calculation of neutral oxygen vacancies was 0.8 eV off."}, "notes": ["N₂ is taken as no richer than at 1000 K and 1 bar, and all else is at 0 K.", "Only the nearest neighbours are listed, so longer bonds may be left out.", "The remaining notes are on the crystal's structure and ground state.", "r²SCAN+rVV10 puts Cu's and Ag's filled d levels too high, so such a compound's gap is typically 0.6 to 1.1 eV too narrow, and can close.", "With spin–orbit coupling a gap in r²SCAN+rVV10 is usually too narrow, so it needn't be nearer the real one than the gap without."], "caution": "Some of these results are doubtful; see the notes after them.", "values": {"host_band_gap_eV": 0.71, "stable_charges": [0, -1], "transition_levels": [{"charges": "0/-1", "above_valence_band_eV": 0.04, "below_conduction_band_eV": 0.67, "kind": "shallow acceptor"}], "formation_energy_with_fermi_level_at_valence_band_top_eV": {"0": 3.31, "-1": 3.34}, "formation_energy_with_fermi_level_in_mid_gap_eV": 2.99, "growth_for_these_energies": {"favours_the_defect": "most", "chemical_potentials_from_elements_at_0_K_eV": {"N": -1.03, "Te": -0.22}, "in_equilibrium_with": ["the phases into which the crystal would decompose, in its place", "elemental Cu", "N₂ gas at 1000 K and 1 bar", "solid CdTe from the Materials Project", "solid SnTe from the Materials Project"]}}, "structure": {"cell": {"a": 6.218, "c": 12.299}, "sites": [["Cu", "4d", 0, 0.5, 0.25], ["Cd", "2a", 0, 0, 0], ["Sn", "2b", 0, 0, 0.5], ["Te", "8i", 0.2479, 0.2479, 0.358]], "relaxed_in": "r²SCAN+rVV10", "starting_structure": "a calculated one from the Materials Project"}, "ground_state": {"method": "r²SCAN+rVV10", "program": "our DFT code", "energy_above_hull_meV_per_atom": 12, "magnetic_order": "none"}, "notes_on_the_results": {"notes": ["Charges from +1 to −1 were calculated, in a supercell of 48 atoms whose images lie 11.6 Å apart. There, at one mean-value k-point, away from Γ, VASP relaxed six defect structures with PBEsol, and then, with r²SCAN+rVV10, the best at each charge that the defect held. A relaxation stops, often at its first step in the second functional, once it is predicted to gain under 4 meV more in the first or 8 meV in the second, and that gain is counted. One that runs out of steps may have up to 50 meV left. The size correction (after Kumagai and Oba) uses a static permittivity of 12.9 to 13.7 by axis, from our DFT code's perturbation theory with r²SCAN. That functional gives this crystal a direct gap of only 0.21 eV, so the permittivity is a rough one, from a coarse k-mesh that avoids the points of high symmetry.", "Aligned by the mean electrostatic potential, HSE06's valence-band top lies 0.39 eV below r²SCAN+rVV10's, and its conduction-band bottom 0.12 eV above r²SCAN+rVV10's, whose gap is 0.19 eV with the supercell's settings. Spin–orbit coupling is left out, and may narrow that gap by up to a few tenths of an eV. Unless it is said below, a deep level stays put while those edges move, so its depth changes by that edge's shift.", "The level (0/−1) is shallow: no deeper state of its hole was found by a search that began in PBEsol, and a hydrogen-like model with a calculated band mass of 0.45 free-electron masses binds it by roughly 0.036 eV.", "At a charge of −1, it has 2 Cu at 1.94 Å, 1 Sn at 2.08 Å and 1 Cd at 2.24 Å, where Te had 2 Cu at 2.57 Å, 1 Sn at 2.79 Å and 1 Cd at 2.82 Å, and lies 0.3 Å off the site, and 2 Cu atoms have moved 0.8 Å towards the defect's site.", "These energies put the crystal 12 meV per atom above its competing phases of other formulas, which is within the functional's error, so it is taken as level with them, which narrows the chemical potentials' range or fixes them."]}, "run_times": {"this_property": ["Our DFT code, r²SCAN single point, 2 runs (8 atoms): 9 s (36 k-points) and 13 s (144 k-points) on 4 vCPUs (AMD EPYC).", "Our DFT code, r²SCAN single point with band energies, 4 runs (8 atoms): from 9 s (5×5×5 k-mesh, bands at 3 k-points) to 23 s (5×5×5 k-mesh, bands at 61 k-points) on 4 vCPUs (AMD EPYC), summing to 54 s.", "Our DFT code, HSE06 single point with band energies, 2 runs (8 atoms, 75 k-points): 79 s (bands at 2 k-points) and 1.8 min (bands at 3 k-points) on 16 vCPUs (AMD EPYC).", "Our DFT code, HSE06 single point (8 atoms, 75 k-points): 40 s on 16 vCPUs (AMD EPYC).", "Our DFT code, r²SCAN DFPT permittivity and Born charges with their ground state (8 atoms, 32 k-points): 8.8 min on 4 vCPUs (AMD EPYC).", "Our DFT code, r²SCAN DFPT Γ-point phonons with their ground state (8 atoms, 32 k-points): 29 min on 4 vCPUs (AMD EPYC).", "pydefect, finite-size charge corrections, 5 runs: 2 s each on 4 vCPUs (AMD EPYC), summing to 10 s.", "Its runs, timed or not, include those on the perfect crystal, and any on an element, but not those behind its hull of competing phases."]}}